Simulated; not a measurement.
{"formula": "SrCuScSeS2", "space_group": "Cmcm", "property": "Seebeck coefficient against doping and temperature", "of": {"carriers": "holes"}, "method": {"name": "Boltzmann equation at a constant relaxation time, on r²SCAN's bands with spin–orbit coupling", "program": "The DFT code and BoltzTraP2 26.3.1", "known_error": "In our only tests with gaps over 1 eV in r²SCAN, on three oxides and TiCoSb, whose gaps reach 2.2 eV, it fell short of all 14 measured coefficients, typically by a third. Our checks add no k-points between the lines that a note describes, so a value can occasionally be off by several times what they show, above all where many bands cross near an edge, as in a supercell."}, "notes": ["Each mass is that of one parabolic band with as many holes and the same conductivity or Seebeck coefficient. Those are of the holes alone, and count the undoped crystal's own among them.", "While one sign of carrier conducts, the coefficient depends on how the relaxation time changes with energy, and not on its length. The second set of values has scattering in proportion to the density of states, which in doped crystals missed measurements by more, nearly always falling short, and sometimes had the wrong sign.", "Doping only moves the Fermi level in the static crystal's bands, which is crude at 10²¹ per cm³. Phonon drag and polarons are left out, and whether the crystal can be so doped or so heated isn't calculated.", "The remaining notes are on the crystal's structure and ground state.", "r²SCAN puts Cu's and Ag's filled d levels too high, so such a compound's gap is typically 0.6 to 1.1 eV too narrow, and can close."], "caution": "Some of these results are doubtful; see the notes after them.", "structure": {"cell": {"a": 3.869, "b": 13.177, "c": 10.028}, "sites": [["Sr", "4c", 0, 0.2385, 0.25], ["Cu", "4c", 0, 0.5299, 0.25], ["Sc", "4a", 0, 0, 0], ["Se", "4c", 0, 0.9184, 0.25], ["S", "8f", 0, 0.3725, 0.562]], "relaxed_in": "r²SCAN", "starting_structure": "a calculated one from the Open Quantum Materials Database"}, "values": {"net_doping_per_cm3": [1e+18, 1e+19, 1e+20, 1e+21], "seebeck_coefficient_microvolt_per_K": {"300 K": [496, 303, 146, 57], "600 K": [628, 432, 247, 98], "900 K": [607, 495, 302, 128]}, "seebeck_coefficient_with_scattering_by_density_of_states_microvolt_per_K": {"300 K": [420, 226, 67, 37], "600 K": [533, 337, 157, 61], "900 K": [503, 408, 222, 81]}, "seebeck_coefficient_by_axis_microvolt_per_K": {"a": {"300 K": [491, 297, 137, 51], "600 K": [615, 418, 233, 91], "900 K": [575, 483, 291, 123]}, "b": {"300 K": [474, 279, 111, 31], "600 K": [582, 385, 200, 85], "900 K": [396, 466, 281, 159]}, "c": {"300 K": [514, 321, 169, 65], "600 K": [656, 460, 272, 106], "900 K": [674, 514, 319, 131]}}, "conductivity_over_relaxation_time_1e18_per_ohm_m_s": {"300 K": [0.037, 0.36, 3.1, 25], "600 K": [0.029, 0.29, 2.8, 24], "900 K": [0.029, 0.26, 2.5, 22]}, "conductivity_over_relaxation_time_by_axis_1e18_per_ohm_m_s": {"a": {"300 K": [0.071, 0.69, 5.8, 38], "600 K": [0.052, 0.52, 4.8, 37], "900 K": [0.049, 0.43, 4.2, 34]}, "b": {"300 K": [0.0063, 0.061, 0.46, 1.8], "600 K": [0.0038, 0.037, 0.32, 1.7], "900 K": [0.0035, 0.027, 0.25, 1.8]}, "c": {"300 K": [0.032, 0.32, 3.0, 34], "600 K": [0.032, 0.32, 3.2, 33], "900 K": [0.034, 0.31, 3.1, 30]}}, "undoped_seebeck_coefficient_microvolt_per_K": {"600 K": 10, "900 K": -6}, "undoped_seebeck_coefficient_with_scattering_by_density_of_states_microvolt_per_K": {"600 K": -94, "900 K": -122}, "undoped_seebeck_coefficient_by_axis_microvolt_per_K": {"a": {"600 K": -63, "900 K": -107}, "b": {"600 K": -604, "900 K": -443}, "c": {"600 K": 416, "900 K": 359}}, "undoped_conductivity_over_relaxation_time_1e18_per_ohm_m_s": {"600 K": 0.00023, "900 K": 0.013}, "undoped_conductivity_over_relaxation_time_by_axis_1e18_per_ohm_m_s": {"a": {"600 K": 0.00044, "900 K": 0.024}, "b": {"600 K": 7e-05, "900 K": 0.0033}, "c": {"600 K": 0.00019, "900 K": 0.011}}, "undoped_carriers_of_each_sign_per_cm3": {"600 K": 3900000000000000.0, "900 K": 2.4e+17}, "fermi_level_below_the_valence_band_top_eV": {"300 K": [-0.08, -0.02, 0.06, 0.22], "600 K": [-0.24, -0.12, 0.01, 0.21], "900 K": [-0.41, -0.24, -0.05, 0.19]}, "conductivity_mass_in_electron_masses": {"300 K": [0.77, 0.79, 0.9, 1.1], "600 K": [0.96, 0.97, 1.0, 1.2], "900 K": [1.1, 1.1, 1.1, 1.3]}, "seebeck_mass_in_electron_masses": {"300 K": [1.0, 1.0, 1.3, 1.9], "600 K": [1.4, 1.4, 1.5, 1.8], "900 K": [1.6, 1.6, 1.6, 1.6]}, "highest_power_factor_over_relaxation_time_1e10_W_per_m_K2_s": {"300 K": 9.0, "600 K": 25, "900 K": 38}, "doping_at_that_power_factor_per_cm3": {"300 K": 5e+20, "600 K": 6e+20, "900 K": 7e+20}, "seebeck_coefficient_at_that_power_factor_microvolt_per_K": {"300 K": 82, "600 K": 133, "900 K": 158}, "with_a_coefficient_of_at_least_100_microvolt_per_K": {"highest_power_factor_over_relaxation_time_1e10_W_per_m_K2_s": {"300 K": 8.5}, "doping_at_that_power_factor_per_cm3": {"300 K": 3e+20}, "seebeck_coefficient_at_that_power_factor_microvolt_per_K": {"300 K": 101}}, "gap_of_these_bands_eV": 1.04}, "ground_state": {"method": "r²SCAN", "program": "dft", "energy_above_hull_meV_per_atom": 24, "magnetic_order": "none"}, "notes_on_the_results": {"notes": ["The undoped crystal's own electrons and holes change the coefficient by 10 μV/K or more up to 10¹⁸ per cm³ at 900 K, and the second set's often at heavier doping and lower temperature too. Those values hang on the gap, and on giving electrons and holes the same relaxation time. r²SCAN usually makes a gap too narrow. HSE06 gives these bands a gap of 1.68 eV.", "The bands have a gap of 1.04 eV, against a gap of 1.06 eV without spin–orbit coupling.", "Within 0.3 eV of their top, the valence bands have maxima at Γ (one valley) and at Γ (one valley, 0.11 eV lower).", "The sums count the calculated bands' states within 1.2 eV of the band edges, with BoltzTraP2's limit on the Fermi function's argument (fd._FD_XMAX) set to 60. For the second set, our script finds the mean squared velocity at each energy in bins of 0.005 meV, on up to eight randomly shifted k-meshes.", "BoltzTraP2 interpolated the bands from 703 k-points that symmetry leaves distinct, and misses further points near the edges by about 1 meV. The crystal's lattice planes lie up to 10.0 Å apart, so each k-point near a band edge was put on a line of 16 across the zone, at right angles to those planes. As a check, the sums were repeated with lines of half as many, and with a Fourier series that is smoother from one line to the next, each time with other random shifts. That changes the given tables of Seebeck coefficients and conductivities by 2% or less, with a coefficient's size taken as at least 86 μV/K and at most 500.", "The undoped values hang on the gap, and the coefficient above all on the assumption that electrons and holes have the same relaxation time. At 600 K the two sets disagree even in its sign, so the bands alone don't settle it. At 600 K they hold only for a perfect crystal, since a real one's defects can outnumber so few carriers. At 300 K so few carriers cross the gap that they aren't given.", "The values without an axis are for grains of all orientations side by side. It can conduct under 5% as well along b as it does at best, so the coefficient there is of little use, and a few carriers of the other sign can set it.", "The highest power factor is sought among the dopings of 10¹⁷ to 10²¹ per cm³ that give the coefficient the carriers' own sign, and leave the Fermi level within 0.5 eV of the gap. At 300 K its coefficient is under 100 μV/K in size, so the carriers' own conduction of heat would leave a poor thermoelectric."]}, "run_times": {"this_property": ["r²SCAN+SOC single point with band energies, 3 runs (12 atoms, 48 k-points): from 18 s (bands at 42 k-points) to 25 s (bands at 57 k-points) on 16 vCPUs (Intel Xeon), summing to 66 s.", "r²SCAN+SOC single point with band energies, 3 runs (12 atoms, 48 k-points): from 2.0 min (bands at 186 k-points) to 2.6 min (bands at 187 k-points) on 16 vCPUs (Intel Xeon), summing to 7.0 min.", "BoltzTraP2, band interpolation and Boltzmann transport, 3 runs (12 atoms, 11 bands): from 14 s (373 irreducible k-points) to 21 s (703 irreducible k-points) on 4 vCPUs (AMD EPYC), summing to 55 s.", "BoltzTraP2, band interpolation and search for valleys (12 atoms, 11 bands, 149 irreducible k-points): 2 s on 4 vCPUs (Intel Xeon).", "Together these used 2.2 vCPU-hours."]}}